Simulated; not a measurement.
{"formula": "Mg3In5", "space_group": "I4/mmm", "property": "relaxed structure and formation energy", "method": {"name": "r²SCAN", "program": "dft", "known_error": "On alloys and other crystals with few anions or none in our tests, it missed measured formation enthalpies by 0.05 eV per atom and volumes by 1.5% on average. Its competing phases and elements may have used any of our builds. Put on one zero, their energies agreed within 0.13 meV per atom in nine of ten, but about one magnetic run in fifty ended in another state."}, "notes": ["A learned potential took the relaxation's first steps, and DFT finished it. No distortion of lower symmetry was looked for, except any that an order of spins or orbitals brings, so the crystal may be unstable against one.", "The hull is built from a list of measured and predicted phases of these elements, in the same method. Most of those were relaxed by a learned potential and then loosely by DFT, which in a few left the potential's cell as it was.", "The states at the Fermi level are averaged over about 0.1 eV.", "A label such as Mg1 counts that element's sites, in the structure's order.", "The formation energy is relative to hcp Mg and tetragonal In."], "caution": "Some of these results are doubtful; see the notes after them.", "structure": {"cell": {"a": 6.528, "c": 8.835}, "sites": [["Mg", "2a", 0, 0, 0], ["Mg", "4c", 0, 0.5, 0], ["In", "2b", 0, 0, 0.5], ["In", "8f", 0.25, 0.25, 0.25]], "relaxed_in": "r²SCAN", "before_relaxation": {"source": "a calculated one, made by putting other elements into a structure from the Materials Project or the Crystallography Open Database and relaxing it with the learned potential PET-OMat", "space_group": "I4/mmm", "cell": {"a": 6.558, "c": 9.127}, "sites": [["Mg", "2a", 0, 0, 0], ["Mg", "4c", 0, 0.5, 0], ["In", "2b", 0, 0, 0.5], ["In", "8f", 0.25, 0.25, 0.25]]}}, "values": {"formation_energy_eV_per_atom": -0.096, "energy_above_hull_meV_per_atom": 17, "cohesive_energy_eV_per_atom": 2.24, "band_gap_eV": 0.0, "states_at_fermi_level_per_eV_per_atom": 0.36, "unenhanced_sommerfeld_coefficient_mJ_per_K2_per_mol_of_atoms": 0.86, "density_g_per_cm3": 5.71, "volume_Å3_per_atom": 23.53, "magnetic_order": "none", "dimensions_of_bonding": 3, "is_polar": false, "nearest_neighbours_Å": {"In–In": 3.19, "Mg–In": 3.19}, "neighbours": {"Mg1": "8 In at 3.19 Å and 4 Mg at 3.26 Å [cuboctahedron]", "Mg2": "10 In (8 at 3.19 and 2 at 3.26 Å) and 2 Mg at 3.26 Å [cuboctahedron]", "In1": "8 In at 3.19 Å and 4 Mg at 3.26 Å [cuboctahedron]", "In2": "6 Mg at 3.19 Å and 6 In (2 at 3.19 and 4 at 3.26 Å) [cuboctahedron]"}, "lowest_mixture_of_other_formulas": [{"formula": "Mg3In4", "space_group": "Cmmm", "share_of_atoms": 0.625, "formation_energy_eV_per_atom": -0.123, "structure_is_by_analogy": true}, {"formula": "Mg2In5", "space_group": "P4/mbm", "share_of_atoms": 0.375, "formation_energy_eV_per_atom": -0.096, "structure_is_by_analogy": true}], "energy_above_that_mixture_meV_per_atom": 17}, "notes_on_the_results": {"notes": ["Learned potentials relaxed some other structures of this formula and put them higher, and DFT didn't calculate them, so one may still be lower. The nearest is in space group Cm, and is estimated to lie about 50 meV per atom higher.", "The relaxed crystal is itself among the listed phases, one from our own calculations.", "No moments survive from a start with parallel spins."]}, "run_times": {"relaxation_and_ground_state": ["The learned potential PET-MAD, first guess at the structure, which DFT may not use (8 atoms): 11 s on 4 vCPUs (AMD EPYC).", "r²SCAN single point, 4 runs (8 atoms): from 8 s (75 k-points, spin-polarised) to 13 s (192 k-points, spin-polarised, light settings) on 4 vCPUs, summing to 40 s.", "r²SCAN relaxation, 2 runs (8 atoms, 5 steps): 10 s (8×8×8 k-mesh) and 22 s (192 k-points) on 4 vCPUs.", "r²SCAN single point with band energies (8 atoms, 6×6×6 k-mesh, bands at 114 k-points): 21 s on 4 vCPUs (Intel Xeon Platinum 8488C).", "Together these used 6.9 vCPU-minutes."]}}